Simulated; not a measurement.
{"formula": "CaSc2S4", "space_group": "Pnma", "property": "lattice thermal conductivity", "of": {"temperature_K": 300}, "method": {"name": "the phonons' Boltzmann equation with three-phonon, four-phonon and isotope scattering, and wave-like tunnelling between branches, on forces from r²SCAN", "program": "The DFT code, phono3py 4.13 and FourPhonon 1.3, with our own scripts for the force constants", "known_error": "In our test of r²SCAN near 300 K on 44 crystals that are bonded in three dimensions, it lay typically 13% above single crystals' measured values and 50% above polycrystals', and one in ten was off by a factor of 2."}, "notes": ["The conductivity is a mean over directions, for the perfect lattice as it is at 0 K, whether or not that survives to this temperature.", "The force constants were fitted to the forces in 50 randomly displaced supercells, with Born charges found by perturbation theory with r²SCAN.", "The strongest bonds set the cubic forces' share, which says little of a loosely held atom.", "The carriers' medians are weighted by the heat that each mode carries, and that of the free path needn't be the product of the other two. These medians follow whichever modes still carry the heat, so more scattering can raise them.", "The carriers' speed along a direction is only its part that way, and the figures that name no direction are of the mean.", "Branches are counted from the lowest at each wavevector.", "The phonons' mesh has 195 wavevectors, and a listed mode's share of the heat is that of all its equivalent wavevectors together. The modes nearest Γ also stand for the longer waves that the mesh misses, so their shares, and those of the lowest frequencies, depend on the mesh.", "Tunnelling between branches is in the conductivity, and is left out of the shares of the heat and of the medians.", "The grains' walls are taken to scatter every phonon. The values by axis within one grain have the bulk crystal's tunnelling.", "An element's sites are numbered in the order in which the structure lists them.", "Wavevectors q are in the reciprocal axes of the conventional cell.", "The remaining notes are on the crystal's structure and ground state.", "The gap in r²SCAN is typically 20 to 30% too narrow, by our tests."], "values": {"conductivity_W_per_m_K": 3.4, "conductivity_by_axis_W_per_m_K": {"a": 2.0, "b": 5.5, "c": 2.8}, "isotopically_pure_conductivity_W_per_m_K": 3.5, "conductivity_in_100_nm_grains_W_per_m_K": 2.7, "conductivity_by_axis_within_one_100_nm_grain_W_per_m_K": {"a": 1.6, "b": 4.4, "c": 2.1}, "frequency_below_which_heat_is_carried_in_100_nm_grains_cm-1": {"50%": 92, "90%": 232}, "percent_of_heat_by_the_lowest_three_branches_in_100_nm_grains": 35, "lattice_thermal_diffusivity_mm2_per_s": 1.9, "isochoric_heat_capacity_MJ_per_m3_K": 1.81, "heat_carriers": {"median_free_path_nm": 15, "median_speed_km_per_s": 3.2, "median_lifetime_ps": 4.4, "percent_of_heat_capacity_that_carries_half_the_heat": 1.3}, "heat_carriers_along_the_best_direction": {"median_speed_km_per_s": 2.3, "median_lifetime_ps": 3.2, "percent_of_heat_capacity_that_carries_half_the_heat": 1.8}, "heat_carriers_along_the_worst_direction": {"median_speed_km_per_s": 2.1, "median_lifetime_ps": 5.8, "percent_of_heat_capacity_that_carries_half_the_heat": 0.47}, "frequency_below_which_heat_is_carried_cm-1": {"50%": 74, "90%": 207}, "percent_of_heat_by_frequency_cm-1": {"0 to 50": 30, "50 to 100": 34, "100 to 150": 16, "150 to 200": 10, "200 to 250": 5, "250 to 300": 3, "over 300": 3}, "percent_of_heat_by_branch": {"1": 11, "2": 19, "3": 13, "4": 6, "5": 7, "6": 4, "7 to 84": 39}, "modes_that_carry_the_most_heat": [{"branch": 3, "at": "q = (0, 1/13, 0)", "equivalent_wavevectors": 2, "frequency_cm-1": 49, "speed_km_per_s": 7.0, "lifetime_ps": 26, "percent_of_heat": 5.5}, {"branch": 2, "at": "q = (0, 1/13, 1/3)", "equivalent_wavevectors": 4, "frequency_cm-1": 44, "speed_km_per_s": 3.9, "lifetime_ps": 25, "percent_of_heat": 3.2}, {"branch": 2, "at": "q = (1/5, 1/13, 1/3)", "equivalent_wavevectors": 8, "frequency_cm-1": 48, "speed_km_per_s": 3.8, "lifetime_ps": 15, "percent_of_heat": 3.1}, {"branch": 5, "at": "q = (1/5, 0, 1/3)", "equivalent_wavevectors": 4, "frequency_cm-1": 66, "speed_km_per_s": 6.4, "lifetime_ps": 8.7, "percent_of_heat": 3.0}, {"branch": 4, "at": "q = (0, 0, 1/3)", "equivalent_wavevectors": 2, "frequency_cm-1": 57, "speed_km_per_s": 6.6, "lifetime_ps": 12, "percent_of_heat": 2.9}, {"branch": 3, "at": "q = (1/5, 1/13, 0)", "equivalent_wavevectors": 4, "frequency_cm-1": 58, "speed_km_per_s": 6.3, "lifetime_ps": 9.1, "percent_of_heat": 2.6}, {"branch": 3, "at": "q = (1/5, 0, 0)", "equivalent_wavevectors": 2, "frequency_cm-1": 36, "speed_km_per_s": 6.0, "lifetime_ps": 18, "percent_of_heat": 2.2}, {"branch": 6, "at": "q = (1/5, 1/13, 1/3)", "equivalent_wavevectors": 8, "frequency_cm-1": 80, "speed_km_per_s": 5.8, "lifetime_ps": 4.5, "percent_of_heat": 2.2}], "heat_capacity_weighted_anharmonic_linewidth_percent_of_frequency": 1.7, "cubic_forces_at_classical_thermal_displacements_percent_of_harmonic": 17, "four_phonon_percent_of_heat_carrying_phonons_scattering": 13, "tunnelling_percent_of_conductivity": 12}, "structure": {"cell": {"a": 11.541, "b": 3.735, "c": 13.491}, "sites": [["Ca", "4c", 0.2399, 0.25, 0.1668], ["Sc", "4c", 0.0574, 0.25, 0.3879], ["Sc", "4c", 0.0857, 0.25, 0.9033], ["S", "4c", 0.0916, 0.25, 0.5748], ["S", "4c", 0.298, 0.25, 0.831], ["S", "4c", 0.3747, 0.25, 0.533], ["S", "4c", 0.4668, 0.25, 0.285]], "relaxed_in": "r²SCAN", "starting_structure": "a measured one from the Crystallography Open Database"}, "ground_state": {"method": "r²SCAN", "program": "dft", "energy_above_hull_meV_per_atom": 0, "magnetic_order": "none"}, "notes_on_the_results": {"notes": ["The conductivity would be 17% higher without four-phonon scattering, and 1% lower in the relaxation-time approximation.", "Our own correction for the longest sound waves, which phono3py's mesh samples poorly, gives 13% of the conductivity.", "Tunnelling isn't calculated again for the mean values without four-phonon scattering, with one isotope of each element and in grains, but is held at 0.42 W/(m K).", "By the fitted force constants, the lowest optical mode at Γ is 65 cm⁻¹, moving the atoms mostly along c, with 55% of its kinetic energy on S (23% on S4 and 16% on S1) and 37% on Sc (19% on Sc1 and 18% on Sc2); and the lowest mode of the waves that double the cell, at q = (0, 0, 1/2), is 41 cm⁻¹, moving the atoms mostly along a, with 49% of its kinetic energy on S (14% on S4 and 12% on S1), 36% on Sc (18% on Sc1 and 17% on Sc2) and 15% on Ca.", "A separate calculation of its harmonic spectrum, by frozen waves, found no imaginary mode at its own wavevectors."]}, "run_times": {"this_property": ["Drawing of randomly displaced supercells: 2 s on 4 vCPUs (Intel Xeon).", "r²SCAN single point, 54 runs: from 18 s (84 atoms, 5 k-points) to 86 s (140 atoms, 2×2×2 k-mesh) on 16 vCPUs (AMD EPYC), summing to 38 min.", "r²SCAN DFPT permittivity and Born charges with their ground state (28 atoms, 24 k-points, further k-points of its own for the field's response): 79 s on 16 vCPUs (AMD EPYC).", "phono3py and FourPhonon, phonon Boltzmann transport with three-phonon scattering and randomly sampled four-phonon processes, after a fit of force constants to given forces (28 atoms, 195 three-phonon q-points): 6.2 min on 16 vCPUs (Intel Xeon).", "Together these used 12 vCPU-hours."]}}